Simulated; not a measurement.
{"formula": "Ba2PdTeO6", "space_group": "C2/m", "property": "magnetic ordering temperature, exchange couplings and magnons", "method": {"name": "r²SCAN fit to collinear orders' energies, with a classical Monte Carlo", "program": "The DFT code and UppASD 6.0.2", "known_error": "On insulators in our tests, it came within a quarter of the measured ordering temperature for 8 of 17, and was mostly too high."}, "notes": ["These values belong to the calculated collinear order, which may well not be the real one, and another order would have others.", "The couplings are from the energies of collinear orders, with the relaxed crystal held. 14 runs were made, in cells of up to 80 atoms. The k-meshes have 8 to 16 points.", "The model leaves out anisotropy, which can hold a collinear order against a small gain.", "The Curie–Weiss temperature is much rougher than an ordering temperature, and can have the wrong sign where couplings compete.", "A coupling's neighbours are the number of such pairs that an atom of its first site has, on average.", "With the same couplings, quantum spins S would have mean-field and Curie–Weiss temperatures (S + 1)/S times as large as these classical ones.", "The values leave out spin–orbit coupling.", "The remaining notes are on the crystal's structure and ground state.", "r²SCAN can choose the wrong magnetic order, or give one to a crystal that really has none."], "caution": "Some of these results are doubtful; see the notes after them.", "values": {"neel_temperature_K": null, "mean_field_temperature_K": null, "curie_weiss_temperature_K": -71, "model_keeps_the_order": false, "magnon_bandwidth_meV": null, "mean_spins_with_what_they_induce_μB": {"Pd": 2.0}, "chief_couplings": [{"pair": "Pd–Pd", "distance_Å": 5.43, "neighbours": 1, "spins": "parallel", "J_meV": -1.11}, {"pair": "Pd–Pd", "distance_Å": 5.43, "neighbours": 2, "spins": "opposed", "J_meV": -0.14}, {"pair": "Pd–Pd", "distance_Å": 5.66, "neighbours": 1, "spins": "parallel", "J_meV": 0.76}, {"pair": "Pd–Pd", "distance_Å": 5.9, "neighbours": 2, "spins": "parallel", "J_meV": -5.93}, {"pair": "Pd–Pd", "distance_Å": 5.93, "neighbours": 4, "spins": "opposed", "J_meV": -1.51}, {"pair": "Pd–Pd", "distance_Å": 7.91, "neighbours": 2, "spins": "opposed", "J_meV": 0.04}, {"pair": "Pd–Pd", "distance_Å": 8.02, "neighbours": 2, "spins": "parallel", "J_meV": 0.04}]}, "structure": {"cell": {"a": 10.289, "b": 5.895, "c": 10.599, "beta": 111.39}, "sites": [["Ba", "4i", 0.1272, 0, 0.3828], ["Ba", "4i", 0.2729, 0, 0.8452], ["Pd", "4i", 0.4143, 0, 0.214], ["Te", "2a", 0, 0, 0], ["Te", "2d", 0, 0.5, 0.5], ["O", "4i", 0.2023, 0, 0.0623], ["O", "4i", 0.3803, 0, 0.6043], ["O", "8j", 0.0088, 0.2274, 0.135], ["O", "8j", 0.1148, 0.2702, 0.6219]], "relaxed_in": "r²SCAN", "starting_structure": "a calculated one from the Alexandria database"}, "ground_state": {"method": "r²SCAN", "program": "dft", "energy_above_hull_meV_per_atom": 62, "magnetic_order": "antiferromagnetic"}, "notes_on_the_results": {"notes": ["They are fitted to E = −Σ J e·e over pairs of unit vectors, so a positive J favours parallel spins. There are 7 couplings, out to 8.0 Å, which take in those of longer bonds. The fit misses the energies by 0.04 meV per spin, where those energies span 16 meV per spin. One of the orders lies 9.1 meV per spin below the calculated order.", "All of one atom's couplings add up to: Pd −5.88 meV. In such a sum each counts as positive where it favours this order. In the model, parallel spins lie 6.2 meV per spin above this order, with the structure held.", "Cooled in UppASD, the model ends in a spiral or canted state, 10 meV per spin below this order. In that state the Pd–Pd pairs at 5.90 Å that are parallel in this order have a mean cosine of −0.97, and the Pd–Pd pairs at 5.93 Å that are opposed in this order have a mean cosine of −0.12.", "In a classical Monte Carlo (UppASD) the cooled state orders at 21 K, against 53 K in mean field. Since that state isn't the collinear order that was calculated, neither of its temperatures is given as a value.", "The remaining notes are on the crystal's structure and ground state.", "The crystal's relaxation began in space group R-3m with 20 atoms in the primitive cell, and didn't keep that symmetry.", "Without a U, the gap in r²SCAN of a compound with moments on an open d shell can be several times too narrow."]}, "run_times": {"this_property": ["r²SCAN single point, 14 runs (spin-polarised): from 14 s (40 atoms, 16 k-points) to 32 s (80 atoms, 8 k-points) on 16 vCPUs (AMD EPYC), summing to 5.3 min.", "UppASD, classical Heisenberg Monte Carlo temperature scan with the model's ground state (4 spins and 28 couplings per cell, supercells of some thousands of spins): 29 s on 16 vCPUs (Intel Xeon).", "Together these used 93 vCPU-minutes."]}}